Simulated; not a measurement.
{"formula": "YFeO3", "space_group": "Pnma", "property": "the electronic and static permittivities, Born charges and optical vibrations at Γ", "method": {"name": "the dielectric response, starting from the crystal as relaxed in HSE06+D3", "program": "our DFT code", "run_in": "HSE06+D3", "as_run": ["Our DFT code calculated the response to a field and the vibrations at Γ by perturbation theory in HSE06+D3, for the relaxed crystal, in its magnetic order. The force constants come from a coarser k-mesh than usual, on which soft polar vibrations come out too soft."], "by_quantity": ["birefringence: HSE06+D3, of the electrons alone, at long wavelengths; in size", "refractive index: HSE06+D3, of the electrons alone, at long wavelengths"], "in_general": "Perturbation theory gives the electronic permittivity and, except in most magnets, the Born charges. Where it can't take the ground state's functional, another stands in. Harmonic vibrations give the ions' part. Against measurements, r²SCAN's electronic permittivity was typically 5% off (HSE06's 2%), at worst 31% high or 66% low, and the top frequency 3%. Across 120 crystals, r²SCAN's static permittivity was typically 4% off below 20, and 21% above. Our DFT code gives the electrons' response and force constants. A repeat uses VASP. Our own scripts take slopes where runs give only forces or Berry phases, impose symmetry and sum rules, find the modes, and apply Gonze and Lee's formulas."}, "notes": ["Our DFT code calculated the response to a field and the vibrations at Γ by perturbation theory in HSE06+D3, for the relaxed crystal, in its magnetic order. The force constants come from a coarser k-mesh than usual, on which soft polar vibrations come out too soft."], "structure": {"cell": {"a": 5.555, "b": 7.547, "c": 5.236}, "sites": [["Y", "4c", 0.0693, 0.25, 0.4811], ["Fe", "4a", 0, 0, 0], ["O", "4c", 0.4598, 0.25, 0.612], ["O", "8d", 0.1954, 0.5575, 0.6923]], "relaxed_in": "HSE06+D3", "starting_structure": "a measured one from the Crystallography Open Database"}, "values": {"electronic_permittivity": 4.97, "static_permittivity": 24.2, "refractive_index": 2.228, "birefringence": 0.051, "lowest_optical_vibration_at_Γ_in_cm⁻¹": 101, "highest_vibration_at_Γ_without_the_longitudinal_shift_in_cm⁻¹": 686, "highest_vibration_at_Γ_with_the_longitudinal_shift_in_cm⁻¹": 686}, "notes_on_the_results": {"notes": ["Electronic permittivity ε∞, with the ions held: 5.08 along a, 4.85 along b and 4.96 along c, with a mean of 4.97. Well below the gap and above the vibrations, the mean gives a refractive index of 2.228, and the birefringence is 0.051.", "Born charges in e, as means over directions: Y +3.82, Fe +3.99, O1 −2.61 (principal values −3.22, −2.70 and −1.93), O2 −2.60 (principal values −3.34, −2.32 and −2.13).", "Static permittivity, with the ions free and the cell held: 22.3 along a, 25.8 along b and 24.5 along c, with a mean of 24.2. Of the 19.2 that the ions add to the mean, 2.87 comes from the vibration at 260 cm⁻¹ (kinetic energy 63% Fe and 34% O), 2.28 from that at 327 cm⁻¹ (56% Fe and 40% O) and 2.17 from that at 249 cm⁻¹ (54% O and 37% Fe). The lowest vibration that adds 0.1 or more is at 142 cm⁻¹ (64% Y and 31% Fe), and adds 0.13. The polar vibrations' mean frequency, weighted by what each adds and taken over inverse squares, is 242 cm⁻¹.", "Optical vibrations at Γ, without the longitudinal shift, run from 101 to 686 cm⁻¹, and number 57. The lowest one's kinetic energy is 63% Y, 21% O and 16% Fe, and the highest one's 100% O. With the field that a long polar wave brings, the polar vibrations reach 685 cm⁻¹ at most, so the highest frequency is still the 686 of one that isn't polar."]}, "run_times": {"this_calculation": ["Our DFT code, HSE06+D3 DFPT Γ-point phonons with their ground state (20 atoms, 24 k-points, spin-polarised): 50 min on 32 vCPUs (Intel Xeon).", "Our DFT code, HSE06 single point (20 atoms, 24 k-points, spin-polarised): 83 s on 16 vCPUs (AMD EPYC).", "Our DFT code, HSE06 DFPT permittivity and Born charges with their ground state (20 atoms, 24 k-points, spin-polarised): 12 min on 32 vCPUs (Intel Xeon).", "Together these used 33 vCPU-hours."]}}